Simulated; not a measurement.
{"formula": "Sr2Mg12In7", "space_group": "P-3", "property": "plasma frequency and Fermi velocity", "method": {"name": "r²SCAN", "program": "The DFT code and BoltzTraP2 26.3.1", "known_error": "In our tests on 28 metals, its plasma frequencies missed the measured ones by 13% in the median and were mostly too high, most of all in the magnets Fe and FeSn, at 1.7 and 2.6 times the measured."}, "notes": ["BoltzTraP2 interpolated the bands from 1495 irreducible k-points. The sums over the Fermi surface are at 300 K, without spin–orbit coupling. The plasma frequency is Drude's, unscreened. All electrons are taken to have one mean free path λ, which isn't calculated. Correlations that make electrons heavier are left out."], "values": {"plasma_frequency_eV": 3.38, "rms_fermi_velocity_1e5_m_per_s": 4.82, "resistivity_times_mean_free_path_1e-16_ohm_m2": 22.8, "lowest_plasma_frequency_eV": 2.81, "highest_plasma_frequency_eV": 4.31, "resistivity_times_mean_free_path_along_best_axis_1e-16_ohm_m2": 15.7, "resistivity_times_mean_free_path_along_worst_axis_1e-16_ohm_m2": 29.5}, "structure": {"cell": {"a": 11.754, "c": 4.545}, "sites": [["Sr", "2d", "1/3", "2/3", 0.2441], ["Mg", "6g", 0.0457, 0.4297, 0.7488], ["Mg", "6g", 0.113, 0.2656, 0.2517], ["In", "1a", 0, 0, 0], ["In", "6g", 0.1288, 0.7113, 0.7476]], "relaxed_in": "r²SCAN", "starting_structure": "a calculated one from the Alexandria database"}, "ground_state": {"method": "r²SCAN", "program": "dft", "energy_above_hull_meV_per_atom": 29, "magnetic_order": "none"}, "notes_on_the_results": {"notes": ["The plasma frequency is 2.81 eV in the ab plane and 4.31 along c, with a root mean square of 3.38. On their own k-mesh, these sums have 0.49 states per eV and atom at the Fermi level.", "The resistivity times λ is 29.5 × 10⁻¹⁶ Ω m² in the ab plane and 15.7 along c, with a harmonic mean of 22.8."]}, "run_times": {"this_property": ["r²SCAN single point with band energies, 9 runs (21 atoms, 84 k-points): from 13 s (bands at 32 k-points) to 3.0 min (bands at 1,495 k-points) on 16 vCPUs (AMD EPYC), summing to 9.6 min.", "BoltzTraP2, band interpolation and Boltzmann transport, 5 runs (21 atoms, 12 bands): from 3 s (32 irreducible k-points) to 15 s (1,495 irreducible k-points) on 4 vCPUs (AMD EPYC), summing to 29 s.", "Together these used 2.6 vCPU-hours."]}}